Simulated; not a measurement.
{"formula": "Mg2V2O7", "space_group": "P2_1/c", "property": "quasiparticle band gap", "method": {"name": "G₀W₀ from r²SCAN with the DFT code's correction for the incomplete basis, without phonons or spin–orbit coupling", "program": "The DFT code, with the basis correction from", "known_error": "In our tests on 28 compounds of Ti, V or Cr, G₀W₀ from r²SCAN with the basis correction and the self-energy's diagonal alone missed 9 measured band gaps by 0.3 eV on average (by 6% in the median) and by 0.9 at worst, and was too wide in 7 and too narrow in 2. It lay from 0.27 eV below to 2.61 eV above the 19 measured optical gaps, which excitons can lower, and differed from them by 32% in the median. Spin–orbit coupling was included in 24 of those tests."}, "notes": ["Excitons absorb light below this gap: by some tens of meV in a covalent semiconductor, by up to several tenths of an eV in an oxide, and by 1 to 4 eV where molecular ions or separate groups, such as NO₂⁻ or VO₄³⁻, hold them.", "Coordinates of k are in the reciprocal axes of the conventional cell."], "caution": "Some of these results are doubtful; see the notes after them.", "structure": {"cell": {"a": 6.602, "b": 8.388, "c": 9.457, "beta": 100.71}, "sites": [["Mg", "4e", 0.1469, 0.1215, 0.4637], ["Mg", "4e", 0.3077, 0.1105, 0.1811], ["V", "4e", 0.1931, 0.02, 0.8143], ["V", "4e", 0.3595, 0.7419, 0.0308], ["O", "4e", 0.0288, 0.0781, 0.2472], ["O", "4e", 0.149, 0.6216, 0.9956], ["O", "4e", 0.1718, 0.1309, 0.9598], ["O", "4e", 0.2519, 0.1406, 0.6845], ["O", "4e", 0.3226, 0.6278, 0.652], ["O", "4e", 0.3917, 0.6297, 0.3767], ["O", "4e", 0.4295, 0.1307, 0.399]], "relaxed_in": "r²SCAN", "starting_structure": "a measured one from the Crystallography Open Database"}, "values": {"band_gap_eV": 5.42, "gap_type": "indirect, but nearly direct", "valence_top_at": "near k = (0.12, 0.04, 0.04)", "conduction_bottom_at": "Γ", "least_direct_gap_eV": 5.44, "least_direct_gap_at": "Γ", "numerical_error_eV": 0.25, "quasiparticle_weight_at_valence_top": 0.75, "quasiparticle_weight_at_conduction_bottom": 0.74, "gap_between_the_same_states_in_r²SCAN_eV": 3.56, "gap_between_the_same_states_with_bare_exchange_eV": 15.8}, "ground_state": {"method": "r²SCAN", "program": "dft", "energy_above_hull_meV_per_atom": 0, "band_gap_eV": 3.56, "magnetic_order": "none"}, "notes_on_the_results": {"notes": ["At their nearest, the two edges' k-points lie 0.13 Å⁻¹ apart.", "Other k-points, in another valley or along a flat band, lie so near an edge in energy that whether the gap is direct is too close to tell. Taken at face value, the conduction band is 0.04 eV higher at the zone-boundary point k = (0.5, 0, 0) than at Γ.", "On 16 k-points, with the screening and the empty bands cut off at 100 eV, G₀W₀'s gap is an unconverged 5.76 eV between the final edge states. Extrapolating the mesh, from 6 and 16 points, changes that by 0.00 eV. The DFT code's own correction for the incomplete basis, taken from two further runs on that finer mesh, one without it and one with it and with the program's own choice of bands and screening cutoff, changes it by −0.34 eV. An edge lies between the mesh's points, where the correction is interpolated. The numerical error is about ±0.25 eV, mostly from the basis. The basis's share of that error isn't measured for this crystal, but is taken as 40% of the correction, and at least 0.25 eV.", "The compact d levels of V converge very slowly with the basis in GW, so where they form a band edge, the gap rests on the DFT code's correction for that basis, and may be off by a few tenths of an eV. Its accuracy isn't established for V, where the error may be larger.", "As is usual, this G₀W₀ takes only the self-energy's diagonal, and linearises the quasiparticle equation. The weights Z are from the runs without the basis correction.", "The DFT code gives the quasiparticle levels and their correction for the basis, and our own scripts extrapolate them in k-points and interpolate them onto a denser mesh of k-points."]}, "run_times": {"this_property": ["G₀W₀@r²SCAN quasiparticle energies with their ground state (44 atoms, 6 k-points, 1,345 bands, 100 eV screening cutoff): 45 s on 16 vCPUs (AMD EPYC).", "G₀W₀@r²SCAN quasiparticle energies with their ground state (44 atoms, 16 k-points, 1,345 bands, 100 eV screening cutoff): 2.1 min on 60 vCPUs (Intel Xeon).", "r²SCAN single point with band energies (44 atoms, 24 k-points, bands at 4 k-points): 11 s on 16 vCPUs (AMD EPYC).", "G₀W₀@r²SCAN quasiparticle energies without the basis correction, with their ground state (44 atoms, 16 k-points, 1,345 bands, 100 eV screening cutoff): 8.6 min on 4 vCPUs (Intel Xeon).", "G₀W₀@r²SCAN quasiparticle energies with the basis correction, with their ground state (44 atoms, 16 k-points, 917 bands, 100 eV screening cutoff): 11 min on 4 vCPUs (Intel Xeon).", "Together these used 3.6 vCPU-hours."]}}